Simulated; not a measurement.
{"formula": "PbS", "space_group": "Fm-3m", "property": "Seebeck coefficient against doping and temperature", "of": {"carriers": "electrons"}, "method": {"name": "Boltzmann equation at a constant relaxation time, on r²SCAN's bands with spin–orbit coupling and without rVV10", "program": "The DFT code and BoltzTraP2 26.3.1", "known_error": "In our tests on six undoped semimetals at 300 K, it had the wrong sign in four, and missed the measured coefficients by 9 to 177 μV/K. In later tests with the DFT code on ScAs and WSi₂, whose bands overlap by over 1 eV, it had the right signs, and missed their small coefficients by up to 7 μV/K. In our tests on 18 doped crystals with gaps under 1 eV in r²SCAN, it missed 76 measured coefficients by 24 μV/K in the median, and nine in ten by under 100."}, "notes": ["BoltzTraP2 interpolated the bands from 104 k-points that symmetry leaves distinct, and misses further points near the edges by about 1 meV.", "Each mass is that of one parabolic band with as many electrons and the same conductivity or Seebeck coefficient. Those are of the electrons alone, and count the undoped crystal's own among them.", "While one sign of carrier conducts, the coefficient depends on how the relaxation time changes with energy, and not on its length. The second set of values has scattering in proportion to the density of states, which in doped crystals missed measurements by more, nearly always falling short, and sometimes had the wrong sign.", "Doping only moves the Fermi level in the static crystal's bands, which is crude at 10²¹ per cm³. Phonon drag and polarons are left out, and whether the crystal can be so doped or so heated isn't calculated.", "The remaining notes are on the crystal's structure and ground state.", "The ground state's two gaps alone don't show whether spin–orbit coupling has inverted the bands.", "Without spin–orbit coupling, the gap in r²SCAN+rVV10 of a compound of Pb, Bi or Po can be far wider than the real one, as it is in PbTe and Bi₂Te₃.", "With spin–orbit coupling a gap in r²SCAN+rVV10 is usually too narrow, unless the bands are inverted, so it needn't be nearer the real one than the gap without."], "caution": "Some of these results are doubtful; see the notes after them.", "structure": {"cell": {"a": 5.941}, "sites": [["Pb", "4a", 0, 0, 0], ["S", "4b", 0.5, 0.5, 0.5]], "relaxed_in": "r²SCAN+rVV10", "starting_structure": "a calculated one from the Materials Project"}, "values": {"net_doping_per_cm3": [1e+18, 1e+19, 1e+20, 1e+21], "seebeck_coefficient_microvolt_per_K": {"300 K": [-268, -132, -55, null], "600 K": [-53, -199, -108, null], "900 K": [-11, -113, -154, null]}, "seebeck_coefficient_with_scattering_by_density_of_states_microvolt_per_K": {"300 K": [-185, -58, -11, null], "600 K": [-27, -102, -30, null], "900 K": [-10, -51, -52, null]}, "conductivity_over_relaxation_time_1e18_per_ohm_m_s": {"300 K": [0.29, 2.3, 14, null], "600 K": [0.93, 2.0, 14, null], "900 K": [2.7, 3.1, 13, null]}, "undoped_seebeck_coefficient_microvolt_per_K": {"300 K": 5, "600 K": 3, "900 K": 3}, "undoped_seebeck_coefficient_with_scattering_by_density_of_states_microvolt_per_K": {"300 K": 9, "600 K": 3, "900 K": -4}, "undoped_conductivity_over_relaxation_time_1e18_per_ohm_m_s": {"300 K": 0.089, "600 K": 0.91, "900 K": 2.7}, "undoped_carriers_of_each_sign_per_cm3": {"300 K": 1.5e+17, "600 K": 2.3e+18, "900 K": 8.7e+18}, "fermi_level_above_the_conduction_band_bottom_eV": {"300 K": [-0.02, 0.06, 0.23, null], "600 K": [-0.06, 0.02, 0.21, null], "900 K": [-0.06, -0.02, 0.17, null]}, "conductivity_mass_in_electron_masses": {"300 K": [0.1, 0.12, 0.2, null], "600 K": [0.14, 0.15, 0.21, null], "900 K": [0.18, 0.18, 0.22, null]}, "seebeck_mass_in_electron_masses": {"300 K": [0.2, 0.24, 0.4, null], "600 K": [0.28, 0.3, 0.43, null], "900 K": [0.37, 0.37, 0.47, null]}, "highest_power_factor_over_relaxation_time_1e10_W_per_m_K2_s": {"300 K": 5.1, "600 K": 21, "900 K": 46}, "doping_at_that_power_factor_per_cm3": {"300 K": 6e+20, "600 K": 7e+20, "900 K": 7e+20}, "seebeck_coefficient_at_that_power_factor_microvolt_per_K": {"300 K": -29, "600 K": -58, "900 K": -84}, "with_a_coefficient_of_at_least_100_microvolt_per_K": {"highest_power_factor_over_relaxation_time_1e10_W_per_m_K2_s": {"300 K": 4.1, "600 K": 16, "900 K": 41}, "doping_at_that_power_factor_per_cm3": {"300 K": 2e+19, "600 K": 1e+20, "900 K": 4e+20}, "seebeck_coefficient_at_that_power_factor_microvolt_per_K": {"300 K": -101, "600 K": -101, "900 K": -101}}, "gap_of_these_bands_eV": 0.14}, "ground_state": {"method": "r²SCAN+rVV10", "program": "dft", "energy_above_hull_meV_per_atom": 0, "magnetic_order": "none"}, "notes_on_the_results": {"notes": ["The undoped crystal's own electrons and holes change the coefficient by 10 μV/K or more up to 10¹⁸ per cm³ at 300 K, up to 10¹⁹ at 600 K and up to 10¹⁹ at 900 K, and the second set's often at heavier doping and lower temperature too. Those values hang on the gap, and on giving electrons and holes the same relaxation time. r²SCAN usually makes a gap too narrow. HSE06 gives these bands a gap of 0.29 eV.", "The bands have a gap of 0.14 eV, against a gap of 0.63 eV without spin–orbit coupling. A narrow gap or an overlap can change much with the method, and these results with it.", "Within 0.3 eV of their bottom, the conduction bands have minima at L (4 valleys). Valleys with a barrier of under 15 meV between them count as one.", "The undoped values hang on the gap, and the coefficient above all on the assumption that electrons and holes have the same relaxation time. At 900 K the two sets disagree even in its sign, so the bands alone don't settle it.", "A null Seebeck coefficient at one doping is where the Fermi level would lie over 0.5 eV beyond the gap, which wasn't calculated.", "The highest power factor is sought among the dopings of 10¹⁷ to 10²¹ per cm³ that give the coefficient the carriers' own sign, and leave the Fermi level within 0.5 eV of the gap. At 300, 600 and 900 K it is still rising at one of those limits. At 300, 600 and 900 K its coefficient is under 100 μV/K in size, so the carriers' own conduction of heat would leave a poor thermoelectric.", "The remaining notes are on the crystal's structure and ground state.", "The crystal's relaxation began in space group Pnma with 8 atoms in the primitive cell, and ended within 0.03 Å of the higher symmetry of space group Fm-3m."]}, "run_times": {"this_property": ["r²SCAN single point, 2 runs (2 atoms): 5 s (6×6×6 k-mesh) and 8 s (9×9×9 k-mesh) on 4 vCPUs (AMD EPYC).", "r²SCAN single point with band energies, 2 runs (2 atoms, 432 k-points): 6 s (bands at 12 k-points) and 8 s (bands at 97 k-points) on 4 vCPUs (AMD EPYC).", "r²SCAN+SOC single point with band energies, 4 runs (2 atoms, 7×7×7 k-mesh): from 4 s (bands at 16 k-points) to 11 s (bands at 65 k-points) on 4 vCPUs (Intel Xeon), summing to 31 s.", "BoltzTraP2, band interpolation and Boltzmann transport (2 atoms, 2 bands, 104 irreducible k-points): 10 s on 4 vCPUs (Intel Xeon).", "BoltzTraP2, band interpolation and search for valleys (2 atoms, 2 bands, 104 irreducible k-points): 12 s on 4 vCPUs (Intel Xeon).", "Together these used 5.3 vCPU-minutes."]}}